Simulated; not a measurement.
{"formula": "PbZrO3", "space_group": "P4mm", "property": "Seebeck coefficient against doping and temperature", "of": {"carriers": "electrons"}, "method": {"name": "Boltzmann equation at a constant relaxation time, on r²SCAN's bands with spin–orbit coupling", "program": "The DFT code and BoltzTraP2 26.3.1", "known_error": "In our only tests with gaps over 1 eV in r²SCAN, on three oxides and TiCoSb, whose gaps reach 2.2 eV, it fell short of all 14 measured coefficients, typically by a third."}, "notes": ["BoltzTraP2 interpolated the bands from 192 k-points that symmetry leaves distinct, and misses further points near the edges by about 1 meV.", "Each mass is that of one parabolic band with as many electrons and the same conductivity or Seebeck coefficient.", "The values without an axis are for grains of all orientations side by side.", "While one sign of carrier conducts, the coefficient depends on how the relaxation time changes with energy, and not on its length. The second set of values has scattering in proportion to the density of states, which in doped crystals missed measurements by more, nearly always falling short, and sometimes had the wrong sign.", "The highest power factor is sought among the dopings of 10¹⁷ to 10²¹ per cm³ that give the coefficient the carriers' own sign, and leave the Fermi level within 0.5 eV of the gap.", "Doping only moves the Fermi level in the static crystal's bands, which is crude at 10²¹ per cm³. Phonon drag and polarons are left out, and whether the crystal can be so doped or so heated isn't calculated.", "The remaining notes are on the crystal's structure and ground state.", "The gap in r²SCAN is typically 20 to 30% too narrow, by our tests.", "With spin–orbit coupling a gap in r²SCAN is usually too narrow, so it needn't be nearer the real one than the gap without."], "caution": "Some of these results are doubtful; see the notes after them.", "values": {"net_doping_per_cm3": [1e+18, 1e+19, 1e+20, 1e+21], "seebeck_coefficient_microvolt_per_K": {"300 K": [-373, -184, -53, null], "600 K": [-461, -266, -101, null], "900 K": [-514, -318, -140, null]}, "seebeck_coefficient_with_scattering_by_density_of_states_microvolt_per_K": {"300 K": [-331, -145, -30, null], "600 K": [-413, -220, -63, null], "900 K": [-462, -266, -93, null]}, "seebeck_coefficient_by_axis_microvolt_per_K": {"a": {"300 K": [-381, -190, -54, null], "600 K": [-465, -270, -102, null], "900 K": [-517, -320, -141, null]}, "c": {"300 K": [-365, -178, -52, null], "600 K": [-456, -262, -100, null], "900 K": [-511, -315, -139, null]}}, "conductivity_over_relaxation_time_1e18_per_ohm_m_s": {"300 K": [0.068, 0.69, 6.7, null], "600 K": [0.068, 0.68, 6.5, null], "900 K": [0.066, 0.66, 6.3, null]}, "conductivity_over_relaxation_time_by_axis_1e18_per_ohm_m_s": {"a": {"300 K": [0.051, 0.53, 5.4, null], "600 K": [0.053, 0.54, 5.3, null], "900 K": [0.053, 0.53, 5.1, null]}, "c": {"300 K": [0.1, 1.0, 9.2, null], "600 K": [0.097, 0.96, 9.0, null], "900 K": [0.093, 0.92, 8.7, null]}}, "fermi_level_above_the_conduction_band_bottom_eV": {"300 K": [-0.05, 0.02, 0.19, null], "600 K": [-0.15, -0.02, 0.18, null], "900 K": [-0.27, -0.09, 0.16, null]}, "conductivity_mass_in_electron_masses": {"300 K": [0.41, 0.41, 0.42, null], "600 K": [0.41, 0.41, 0.43, null], "900 K": [0.43, 0.43, 0.45, null]}, "seebeck_mass_in_electron_masses": {"300 K": [0.39, 0.39, 0.39, null], "600 K": [0.39, 0.39, 0.39, null], "900 K": [0.39, 0.39, 0.4, null]}, "highest_power_factor_over_relaxation_time_1e10_W_per_m_K2_s": {"300 K": 2.5, "600 K": 6.9, "900 K": 12}, "doping_at_that_power_factor_per_cm3": {"300 K": 2e+19, "600 K": 6e+19, "900 K": 1e+20}, "seebeck_coefficient_at_that_power_factor_microvolt_per_K": {"300 K": -128, "600 K": -136, "900 K": -137}, "gap_of_these_bands_eV": 2.32}, "structure": {"cell": {"a": 4.134, "c": 4.281}, "sites": [["Pb", "1a", 0, 0, 0], ["Zr", "1b", 0.5, 0.5, 0.4279], ["O", "1b", 0.5, 0.5, 0.8878], ["O", "2c", 0.5, 0, 0.3483]], "relaxed_in": "r²SCAN", "starting_structure": "a calculated one from the Open Quantum Materials Database"}, "ground_state": {"method": "r²SCAN", "program": "dft", "energy_above_hull_meV_per_atom": 48, "magnetic_order": "none"}, "notes_on_the_results": {"notes": ["The bands have a gap of 2.32 eV, against a gap of 2.60 eV without spin–orbit coupling.", "Within 0.3 eV of their bottom, the conduction bands have minima at Z (one valley). Valleys with a barrier of under 15 meV between them count as one.", "A null Seebeck coefficient at one doping is where the Fermi level would lie over 0.5 eV beyond the gap, which wasn't calculated.", "The remaining notes are on the crystal's structure and ground state.", "Another structure of this formula, a measured one (COD 2003071) in space group Pbam, lies 14 meV per atom below the crystal."]}, "run_times": {"this_property": ["r²SCAN+SOC single point with band energies, 3 runs (5 atoms, 128 k-points): from 12 s (bands at 3 k-points) to 18 s (bands at 62 k-points) on 4 vCPUs (AMD EPYC), summing to 45 s.", "r²SCAN+SOC single point with band energies (5 atoms, 128 k-points, bands at 104 k-points): 10 s on 16 vCPUs (AMD EPYC).", "BoltzTraP2, band interpolation and Boltzmann transport (5 atoms, 8 bands, 192 irreducible k-points): 16 s on 4 vCPUs (Intel Xeon).", "BoltzTraP2, band interpolation and search for valleys (5 atoms, 8 bands, 192 irreducible k-points): 17 s on 4 vCPUs (Intel Xeon).", "Together these used 7.9 vCPU-minutes."]}}